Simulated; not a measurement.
{"material": "amorphous ZrO₂", "defect": "Ba in place of Zr", "method": "These results are calculated by density functional theory, in the hybrid HSE06 unless a key names another functional. The film is modelled by 6 periodic cells, with no surface, which were chosen from 12 for a low energy and a wide gap. First the learned potential PET-MAD-S 1.6 quenched them from the melt at about 70 K/ps, with springs to keep hot anions from pairing. r²SCAN then aged each by keeping whichever of over 100 local disturbances lowered it, and r²SCAN+rVV10 relaxed it to zero stress. Plain r²SCAN then relaxed its atoms once more. Each site is a random Zr atom of a cell. The film only relaxes about the defect, and isn't melted or annealed with it, so an impurity that was there during growth may be bonded otherwise. Our plane-wave PAW DFT code relaxed each charge at fixed volume and spin, first in r²SCAN (500 eV) from distorted starts and from the neighbouring charges' structures, and then in HSE06 (450 eV) from the best of those, at Γ. Spin–orbit coupling and zero-point motion are left out. Charged cells have Kumagai and Oba's correction, and vertical levels that of Gake et al., both in our own code, with the film's dielectric constants from perturbation theory in r²SCAN, at Γ in one to three of its cells.", "known_error": "In our tests, mostly on vacancies, H and main-group guests in oxides and nitrides, a site's thermodynamic level in HSE06 moved by 0.05 eV in VASP at the same structures (root mean square), by 0.2 in a cell four times as large, and by 0.2 with 60% more starts, which moved a mean of six sites by 0.1. Most hardly moved, and a few by 1 eV or more. Those starts moved HSE06's vertical levels by 0.4 eV, and formation energies in both HSE06 and r²SCAN by 0.2, apart from two sites in Si₃N₄. Where we compared them, HSE06's gaps of such cells lay from about 1.5 eV under measured ones (SiO₂ and AlN) to about 1 over (Nb₂O₅), so whether a level near an edge is in a real film's gap isn't settled.", "check_against_measurements": "In HSE06, eleven vertical levels in amorphous oxides were 0.9 eV from measured absorption, photoemission and detrapping energies (root mean square), which misses our bar of 0.6, though an absorption also has the attraction that these leave out. The error in a change was 1.2 eV, against 2.1 for predicting none. HSE06's thermodynamic levels in two silicate glasses failed against redox potentials in melts: under 80% of pairs were in order, and changes were worse than predicting none. A melt compensates each charge and these cells don't, and the errors follow the defect's charge, by about 1 eV for each unit.", "definitions": "A level is the Fermi level at which two relaxed charges are equal in energy, whatever barrier lies between them. A vertical level keeps the atoms of its first charge, and has no attraction between electron and hole. Each method's edges are its own highest filled and lowest empty levels of the same cell with nothing added. They can be tail states, and they and the film's own traps can lie on the miscoordinated atoms that a fast quench leaves. U is the level at which a charge gains an electron less that at which it loses one. It is given only at sites where every carrier is on or beside the defect, and the spin on the Ba changes in both steps with no bond between anions made or broken, so its mean needn't be the difference of the mean levels. A carrier counts as spread if under about half of it lies in a sphere of 15 atoms' volume. So small a cell can't hold a shallow, hydrogen-like state. A state with no unpaired electron is spin-restricted. Each method has its own state of each charge, which is the lowest that it found, except that one with a spread carrier has to be 0.7 eV lower to count, and one with a carrier trapped elsewhere 0.5 eV. Charges that weren't tried can be lower, as the film itself can trap further carriers. A bond is any contact within 0.45 Å of the covalent radii's sum that no third atom bridges at over 80°. Formation energies have the Fermi level at the method's own valence edge, and exchange atoms with bcc Ba and ω-Zr. They leave out what the glass itself gained, where undoing the defect shows a gain. If the Ba held all the change, its formal valence would be the charge plus 4. An atom's spin or share is that in its Voronoi cell.", "charges_tried": ["0", "−1", "−2"], "site": "6 of 6", "place_angstrom": [5.44, 4.09, 9.67], "bonds_of_the_Zr_that_was_there_in_r2scan": "O at 1.98, O at 2.03, O at 2.07, O at 2.16, O at 2.17, O at 2.27 Å", "the_host_cells_atoms_by_number_of_bonds_in_r2scan": {"O": {"2": 3, "3": 46, "4": 23}, "Zr": {"5": 1, "6": 15, "7": 19, "8": 1}}, "structure_before_relaxing_made_from_the_r2scan_host": {"lattice_angstrom": [[10.994, 0.081, 0.074], [0.081, 10.905, 0.126], [0.074, 0.126, 11.398]], "positions_angstrom": {"O1": [4.86, 6.27, 2.72], "O2": [1.33, 9.78, 9.16], "O3": [1.56, 4.63, 2.19], "O4": [8.63, 9.08, 5.44], "O5": [1.15, 8.59, 0.86], "O6": [3.17, 3.55, 7.18], "O7": [1.29, 1.63, 1.76], "O8": [3.25, 0.79, 4.55], "O9": [8.78, 1.88, 11.35], "O10": [1.94, 6.89, 8.3], "O11": [4.23, 0.2, 7.14], "O12": [4.74, 4.0, 4.58], "O13": [1.36, 8.25, 5.72], "O14": [10.68, 7.02, 3.38], "O15": [9.12, 9.49, 0.29], "O16": [6.85, 5.17, 5.95], "O17": [9.93, 2.84, 2.06], "O18": [4.96, 5.86, 8.53], "O19": [7.55, 9.6, 9.31], "O20": [2.74, 5.62, 5.71], "O21": [7.05, 10.8, 6.62], "O22": [7.15, 7.21, 10.56], "O23": [6.08, 8.7, 4.34], "O24": [2.41, 1.27, 8.63], "O25": [8.53, 10.79, 3.04], "O26": [8.61, 3.41, 7.22], "O27": [5.68, 0.13, 3.44], "O28": [7.58, 5.42, 1.07], "O29": [0.25, 1.06, 4.26], "O30": [7.29, 3.99, 10.38], "O31": [9.87, 10.48, 9.27], "O32": [3.7, 9.11, 5.3], "O33": [3.99, 8.4, 8.26], "O34": [10.1, 6.32, 1.08], "O35": [4.88, 6.81, 5.82], "O36": [9.74, 4.17, 11.08], "O37": [2.22, 6.03, 0.09], "O38": [5.79, 3.35, 7.77], "O39": [5.4, 1.76, 5.48], "O40": [8.26, 4.4, 3.23], "O41": [3.13, 10.69, 11.05], "O42": [10.56, 3.95, 4.82], "O43": [4.65, 7.76, 10.76], "O44": [3.84, 3.52, 2.21], "O45": [0.65, 4.57, 8.17], "O46": [1.56, 3.14, 10.99], "O47": [7.77, 1.54, 8.84], "O48": [0.28, 0.12, 0.01], "O49": [0.97, 2.34, 6.91], "O50": [8.19, 2.13, 5.07], "O51": [9.76, 0.25, 6.69], "O52": [10.43, 7.45, 10.1], "O53": [6.68, 10.76, 0.66], "O54": [9.17, 5.47, 8.89], "O55": [4.88, 5.27, 11.4], "O56": [10.93, 6.08, 6.26], "O57": [7.51, 7.74, 2.2], "O58": [3.2, 4.48, 9.71], "O59": [2.13, 3.36, 4.54], "O60": [9.99, 8.19, 7.39], "O61": [2.49, 6.91, 3.2], "O62": [8.65, 6.5, 4.8], "O63": [4.62, 2.54, 10.69], "O64": [10.85, 9.64, 4.29], "O65": [10.77, 2.22, 9.39], "O66": [2.59, 9.57, 2.97], "O67": [6.43, 2.47, 2.07], "O68": [5.2, 10.3, 9.78], "O69": [3.85, 0.82, 1.68], "O70": [1.78, 10.8, 6.7], "O71": [5.13, 8.7, 1.71], "O72": [6.96, 8.06, 7.41], "Zr73": [1.81, 3.17, 8.94], "Zr74": [4.86, 4.76, 6.45], "Zr75": [8.81, 6.31, 2.68], "Zr76": [0.59, 2.77, 3.28], "Zr77": [10.78, 2.15, 0.3], "Zr78": [8.27, 11.0, 10.63], "Zr79": [2.06, 10.68, 1.35], "Zr80": [8.59, 9.63, 7.56], "Zr81": [4.85, 0.69, 11.36], "Zr82": [5.99, 8.37, 9.26], "Zr83": [1.09, 4.3, 6.12], "Zr84": [8.92, 3.3, 9.26], "Zr85": [1.01, 6.73, 1.73], "Zr86": [5.31, 10.55, 5.5], "Zr87": [2.97, 1.64, 6.38], "Zr88": [1.74, 10.13, 4.79], "Zr89": [10.83, 6.56, 8.28], "Zr90": [9.38, 0.24, 4.6], "Zr91": [4.16, 8.17, 3.35], "Zr92": [8.58, 4.17, 5.24], "Zr93": [4.9, 2.08, 3.3], "Zr94": [6.91, 7.29, 5.61], "Zr95": [7.09, 1.93, 6.89], "Zr96": [8.93, 6.11, 10.81], "Zr97": [6.99, 9.75, 2.47], "Zr98": [0.28, 0.51, 7.99], "Zr99": [10.95, 9.33, 10.79], "Zr100": [10.35, 7.87, 5.25], "Zr101": [8.01, 3.36, 1.32], "Zr102": [3.33, 10.3, 8.94], "Zr103": [2.94, 4.11, 0.49], "Zr104": [3.01, 7.53, 6.56], "Zr105": [3.26, 4.99, 3.58], "Zr106": [3.37, 6.56, 9.74], "Zr107": [5.81, 6.78, 0.9], "Ba108": [5.44, 4.09, 9.67]}}, "gap_in_hse06_ev": 5.24, "gap_in_r2scan_ev": 4.07, "levels": [{"charges": "0/−1", "above_valence_edge_in_hse06_ev": 2.81, "below_conduction_edge_in_hse06_ev": 2.43, "above_valence_edge_in_r2scan_ev": 1.54, "notes_on_hse06": ["Here the spin changes on the atoms beside the Ba, and hardly on the Ba itself."]}, {"charges": "−1/−2", "above_valence_edge_in_hse06_ev": 1.34, "below_conduction_edge_in_hse06_ev": 3.9, "above_valence_edge_in_r2scan_ev": 1.01, "notes_on_hse06": ["Here the spin changes on the atoms beside the Ba, and hardly on the Ba itself."]}, {"charges": "0/−2", "above_valence_edge_in_hse06_ev": 2.07, "below_conduction_edge_in_hse06_ev": 3.17, "above_valence_edge_in_r2scan_ev": 1.27}], "vertical_levels": [{"from_charge": "−1", "to_charge": "−2", "above_valence_edge_in_hse06_ev": 3.78, "below_conduction_edge_in_hse06_ev": 1.46}], "states_in_hse06": [{"charge": "0", "unpaired_electrons": 0, "carriers": "on or beside the defect", "lowest_of_the_charges_tried_at_fermi_levels": "below 2.07 eV", "formation_energy_in_r2scan_ev": 5.8, "bonds_of_the_added_Ba": "O at 2.45, O at 2.53, O at 2.54, O at 2.67, O at 2.77, O at 2.95 Å", "new_bonds_between_anions": ["O63–O69 at 1.44 Å"], "other_minima": [{"uncorrected_energy_over_this_in_hse06_ev": 0.25, "unpaired_electrons": 0}, {"uncorrected_energy_over_this_in_hse06_ev": 0.55, "unpaired_electrons": 0}, {"uncorrected_energy_over_this_in_hse06_ev": 1.14, "unpaired_electrons": 2, "carriers": "some trapped elsewhere in the film"}], "unpaired_electrons_tried_in_either_method": [0, 2], "starts": {"HSE06": 4, "r²SCAN": 17}, "largest_force_ev_per_angstrom": 0.022, "relaxed_positions_of_atoms_that_moved_over_0.15_angstrom": {"O2": [1.23, 9.82, 9.02], "O5": [0.91, 8.6, 0.95], "O11": [4.22, 0.36, 7.08], "O18": [4.59, 6.08, 8.06], "O27": [5.59, 0.11, 3.27], "O30": [7.51, 4.08, 10.49], "O33": [4.08, 8.6, 8.03], "O35": [4.83, 6.81, 5.4], "O38": [5.84, 3.22, 7.43], "O39": [5.69, 1.7, 5.24], "O41": [2.89, 10.11, 11.02], "O50": [8.35, 2.15, 5.02], "O53": [6.68, 10.58, 0.64], "O55": [4.73, 5.26, 11.5], "O58": [3.22, 4.35, 9.8], "O63": [4.2, 1.41, 11.55], "O69": [3.78, 0.63, 1.39], "Zr79": [1.85, 10.54, 1.3], "Zr81": [4.74, -0.7, 11.51], "Zr82": [6.0, 8.29, 9.09], "Zr93": [5.04, 2.14, 3.3], "Zr95": [7.21, 1.9, 6.78], "Zr102": [3.24, 10.31, 8.82], "Zr103": [2.81, 4.16, 0.58], "Zr104": [3.15, 7.46, 6.58], "Zr106": [3.42, 6.36, 9.73], "Zr107": [5.78, 6.59, 0.82], "Ba108": [5.45, 2.88, 9.92]}}, {"charge": "−1", "unpaired_electrons": 1, "carriers": "on or beside the defect", "formation_energy_in_r2scan_ev": 7.34, "correction_included_in_hse06_ev": 0.01, "bonds_of_the_added_Ba": "O at 2.43, O at 2.43, O at 2.47, O at 2.58, O at 2.79, O at 2.84 Å", "atoms_with_most_spin": [{"atom": "O69", "spin": 0.52, "from_the_added_atom_angstrom": 4.5, "bonds": "Zr at 2.03, Zr at 2.20, Zr at 2.44 Å"}, {"atom": "O63", "spin": 0.48, "from_the_added_atom_angstrom": 2.4, "bonds": "Zr at 2.05, Ba at 2.43, Zr at 2.61 Å"}], "other_minima": [{"uncorrected_energy_over_this_in_hse06_ev": -0.37, "unpaired_electrons": 1, "carriers": "some trapped elsewhere in the film"}, {"uncorrected_energy_over_this_in_hse06_ev": -0.06, "unpaired_electrons": 1, "carriers": "some trapped elsewhere in the film"}, {"uncorrected_energy_over_this_in_hse06_ev": 0.35, "unpaired_electrons": 1}, {"uncorrected_energy_over_this_in_hse06_ev": 2.02, "unpaired_electrons": 1, "carriers": "some trapped elsewhere in the film"}], "unpaired_electrons_tried_in_either_method": [1], "starts": {"HSE06": 5, "r²SCAN": 13}, "largest_force_ev_per_angstrom": 0.044, "relaxed_positions_of_atoms_that_moved_over_0.15_angstrom": {"O5": [0.96, 8.57, 0.92], "O10": [1.97, 6.99, 8.41], "O18": [4.5, 6.04, 8.02], "O19": [7.45, 9.7, 9.24], "O27": [5.62, 0.1, 3.26], "O30": [7.58, 4.16, 10.46], "O33": [4.09, 8.64, 8.1], "O35": [4.87, 6.83, 5.45], "O36": [9.92, 4.17, 11.06], "O38": [5.89, 3.24, 7.29], "O39": [5.67, 1.69, 5.21], "O41": [2.97, 10.3, 11.17], "O43": [4.63, 7.63, 10.62], "O50": [8.37, 2.17, 5.0], "O55": [4.78, 5.2, 11.52], "O58": [3.23, 4.32, 9.77], "O63": [4.23, 1.92, 11.41], "O69": [3.61, 0.71, 1.8], "O71": [5.08, 8.83, 1.63], "Zr79": [1.83, 10.59, 1.38], "Zr81": [4.75, -0.05, 11.72], "Zr95": [7.25, 1.9, 6.74], "Zr104": [3.2, 7.47, 6.61], "Zr106": [3.37, 6.33, 9.73], "Zr107": [5.75, 6.62, 0.79], "Ba108": [5.51, 3.12, 9.73]}}, {"charge": "−2", "unpaired_electrons": 0, "lowest_of_the_charges_tried_at_fermi_levels": "above 2.07 eV", "formation_energy_in_r2scan_ev": 8.35, "correction_included_in_hse06_ev": 0.12, "bonds_of_the_added_Ba": "O at 2.39, O at 2.45, O at 2.46, O at 2.62, O at 2.62, O at 2.81, O at 3.10 Å", "unpaired_electrons_tried_in_either_method": [0], "starts": {"HSE06": 2, "r²SCAN": 8}, "largest_force_ev_per_angstrom": 0.024, "relaxed_positions_of_atoms_that_moved_over_0.15_angstrom": {"O18": [4.47, 6.03, 8.01], "O27": [5.56, -0.01, 3.28], "O30": [7.77, 4.11, 10.66], "O33": [4.04, 8.58, 8.16], "O35": [4.87, 6.83, 5.46], "O36": [10.15, 4.2, 10.94], "O38": [5.81, 3.2, 7.16], "O39": [5.72, 1.61, 5.15], "O46": [1.67, 2.98, 10.97], "O47": [7.74, 1.73, 8.9], "O50": [8.37, 2.15, 5.07], "O55": [4.77, 5.34, 11.53], "O57": [7.62, 7.79, 2.3], "O63": [4.42, 2.5, 10.98], "Zr84": [9.11, 3.38, 9.25], "Zr88": [1.84, 10.02, 4.81], "Zr95": [7.22, 1.89, 6.8], "Zr104": [3.19, 7.46, 6.6], "Ba108": [5.69, 3.97, 9.49]}}]}